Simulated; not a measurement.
{"formula": "Yb", "space_group": "Fm-3m", "property": "sound speeds, the Debye temperature, and rough estimates of the thermal conductivity", "method": {"name": "Christoffel's equation for sound, starting from the crystal as relaxed in OFR2", "program": "VASP 6.6.1", "run_in": "OFR2", "by_quantity": ["Debye temperature, longitudinal speed of sound, transverse speed of sound: OFR2, from the elastic constants"], "in_general": "The elastic constants, from strained cells in the ground state's own method, give the speeds and the Debye temperature. Cahill's model gives the conductivity of a glass, and Slack's formula a rough one for the crystal, with no scattering calculated and the anharmonicity guessed from Poisson's ratio. In our test on 51 measured crystals, with r²SCAN's elastic constants, Slack's was typically off by a factor of 2.6, either way. The ground state's own program gives the stresses. Our own scripts fit the elastic constants to them, and apply the published formulas."}, "values": {"longitudinal_sound_speed_of_a_polycrystal_in_km/s": 2.14, "shear_sound_speed_of_a_polycrystal_in_km/s": 1.22, "Debye_mean_of_the_sound_speeds_in_km/s": 1.22, "highest_sound_speed_in_any_direction_in_km/s": 2.68, "lowest_sound_speed_in_any_direction_in_km/s": 0.6, "acoustic_impedance_of_a_polycrystal_in_MRayl": 18.5, "Debye_temperature_from_the_elastic_constants_in_K": 113, "least_lattice_thermal_conductivity_at_300_K_by_Cahill's_model_in_W/(m_K)": 0.24, "lattice_thermal_conductivity_at_300_K_by_Slack's_formula_in_W/(m_K)": null}, "structure": {"cell": {"a": 5.104}, "sites": [["Yb", "4a", 0, 0, 0]], "relaxed_in": "OFR2", "starting_structure": "a measured one from the Crystallography Open Database"}, "notes_on_the_results": {"notes": ["Sound, from the elastic constants by VASP's OFR2: in a polycrystal 2.14 km/s lengthwise and 1.22 in shear, from a bulk modulus of 22.6 GPa, a shear modulus of 12.9 GPa and a density of 8.64 g/cm³. Its acoustic impedance is 18.5 MRayl.", "The three waves' speeds in km/s are 1.85, 1.85 and 1.76 along a. Over all directions they range from 0.60 to 2.68.", "Debye temperature: 113 K, from a mean speed of 1.22 km/s, which is over the single crystal's directions and weights the slowest waves most.", "Cahill's model gives 0.24 W/(m K) at 300 K for the conductivity that its lattice would have as a glass, which is roughly the least that it could have.", "In OFR2 it is a metal, whose electrons carry and scatter heat, so Slack's estimate is left out."]}, "run_times": {"this_calculation": ["The learned potential PET-OMat, finite-difference Hessian to precondition DFT's relaxation, 2 runs (1 atom): 1 s each on 4 vCPUs (AMD EPYC).", "VASP, OFR2 relaxation in a fixed cell for the elastic constants (1 atom, 23×23×23 k-mesh, 1 step): 2.6 min on 32 vCPUs (AMD EPYC).", "VASP, OFR2 relaxation in a fixed cell for the elastic constants (1 atom, 23×23×23 k-mesh, 1 step): 6.2 min on 16 vCPUs (AMD EPYC).", "Together these used 3.0 vCPU-hours."]}}